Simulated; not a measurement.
{"material": "amorphous SiO₂/largely crystalline HfO₂ with an oxide layer of 75% P and 25% Dy", "family": "dipole layers between amorphous silica and largely crystalline hafnia", "design": {"dopant": "Dy", "codopant": "P", "share": 75}, "added_cations_1e14_per_cm2": {"Dy": 1.81, "P": 5.44}, "method": "Learned potentials made this structure. NEP89 quenched the two films, and PET-MAD relaxed them, and then, with every mass set to 25 u, melted the middle of the stack at 5000 K, held it at 3200 K for 4.5 ps, cooled it to 1400 K in 9 ps and then to 100 K, and relaxed it. r²SCAN in our DFT code at 500 eV (PAW, Γ point, dipole correction) then relaxed it for up to 12 steps, towards 0.12 eV/Å. Atoms tagged 0 stayed where the potentials put them, and those tagged 2 moved as one body. The undoped stacks' and crystalline oxides' values were calculated beforehand in our DFT code, with the same PAW files. A threshold shift is the vacuum step of a blank, which is the same stack with a layer of HfO₂, less this stack's. The learned potential is poor for open 4f shells, so it melted Y in place of Dy, and only the DFT relaxation tells the two apart. There Dy is trivalent, with its 4f electrons held in the core, so their levels are left out of the gap. In trials with P alone, no chain of bonds joined the silica to the hafnia in 3 of 16 cells. The shift of such a cell is that of two separate faces with the oxide between them, and not of a bonded gate stack.", "check_against_measurements": "This method missed its check: for six elements, differences between mean shifts were 0.32 V off, where 0.25 was allowed and predicting no change gives 0.44. That supports a large change's direction, and not its size. The other quantities are unchecked. Measured with Dy alone, in other stacks: about −0.25 V from a 1 nm cap, of which an unknown share reached the interface (Van Elshocht et al., Journal of Vacuum Science and Technology B 27, 209, 2009). No measured shift was compared for P.", "limits": "There is no silicon channel, gate metal or fixed charge, and the layer was put at the interface by hand. The potentials have no explicit long-range electrostatics. PET-MAD's energies favour large dipoles more than r²SCAN's do, so it probably exaggerates differences between layers. The slab's free faces can set its gap. The melt's height is fixed by an assumed volume for each oxide, which the added thickness mostly repeats.", "note": "This is one small glass. Its step scatters from glass to glass by 0.6 to 1.2 V, depending on the layer, so only the mean of many is a prediction. A state's shares are as our DFT code divides it among the atoms, and another division would give other shares.", "caution": "Some of these results are doubtful; see the notes after them.", "zero_of_the_shifts": "The blank only adds HfO₂ to HfO₂, which should shift nothing, yet its vacuum step lies 0.26 ± 0.05 V from that of the stack with no layer, for an unknown cause. So the zero of these shifts is unsure by about that much, and those from the blank were mostly more negative than the measured ones.", "threshold_shift_of_all_cells_V": {"mean": -0.463, "standard_error": 0.103, "cells": 126, "mean_from_the_stack_with_no_layer": -0.189}, "r2SCAN": {"vacuum_step_hafnia_less_silica_eV": 0.456, "slab_gap_eV": 2.636, "highest_filled_state_shares": {"Si": 0.0, "O": 0.95, "Hf": 0.05, "P": 0.0, "Dy": 0.0}, "lowest_empty_state_shares": {"Si": 0.44, "O": 0.56, "Hf": 0.0, "P": 0.0, "Dy": 0.0}, "threshold_shift_V": -2.061, "largest_force_left_eV_per_angstrom": 1.444, "dopants": {"Dy": {"effective_coordination_number": 5.22, "oxygen_bond_angstrom": 2.291, "share_of_its_oxygens_on_Si": 0.36, "share_of_its_oxygens_on_Hf": 0.45}, "P": {"effective_coordination_number": 3.9, "oxygen_bond_angstrom": 1.537, "share_of_its_oxygens_on_Si": 0.19, "share_of_its_oxygens_on_Hf": 0.48}}, "Si_O_Si_bridges": 43, "oxygens_on_one_Si": 9, "O_O_bonds": 0}, "structure_from_the_learned_potentials": {"cell_angstrom": [10.5, 10.5, 30.0], "elements": "Si Si O O Si O O Si O Si Si Si O O O O Si Si O O O O Si O O O O O Si O Si O O O O O Si O Si O Si O O O O O O O O O Si O Si Si Si Si O Si O O O O O Si Si O O O O O O Si O Hf O Hf O O O O O O O O O Hf O Hf Hf O O O O O O Hf Hf O Hf Hf O O O O O O Hf Hf O Hf Hf Hf O O Hf O Hf O O Hf O Hf O O Hf Hf O Hf O O O O O O Hf O O O O Hf O Hf O O O P O P O Dy O O O P O O P Dy O O O O P P O O O O O O", "tags": "01100001000110100010110101011010010101101011100000010111000111101101010122212111112121121221121211112112222111212221222222221211222111221122111111111111111111111111111111", "positions_angstrom": [[4.136, 7.156, 6.256], [8.994, 2.088, 14.876], [7.478, 2.418, 10.995], [8.192, 3.64, 8.574], [0.783, 10.255, 5.908], [3.46, 0.611, 8.94], [5.888, 6.121, 8.474], [6.218, 7.566, 13.732], [10.328, 5.417, 7.852], [1.398, 2.364, 6.401], [1.23, 7.497, 5.827], [9.046, 6.947, 13.793], [9.776, 0.748, 14.619], [1.045, 3.868, 5.977], [2.36, 3.005, 9.609], [9.166, 0.664, 8.773], [3.33, 0.616, 7.332], [4.938, 7.411, 8.871], [7.766, 7.926, 14.125], [4.761, 0.127, 6.793], [6.52, 8.918, 18.646], [8.384, 5.475, 13.493], [5.347, 4.935, 7.452], [3.402, 1.392, 11.407], [4.253, 4.158, 8.361], [8.36, 8.742, 16.922], [7.31, 9.97, 7.009], [1.98, 5.82, 9.321], [0.309, 7.982, 11.478], [4.71, 5.647, 6.136], [8.411, 3.485, 10.176], [0.608, 2.029, 7.782], [0.932, 1.259, 5.272], [1.088, 0.871, 10.045], [3.703, 7.352, 7.814], [1.764, 7.185, 11.576], [5.804, 9.42, 7.077], [3.54, 5.018, 10.895], [7.321, 5.359, 12.276], [8.168, 1.87, 6.627], [10.415, 1.619, 9.213], [9.794, 10.191, 6.504], [8.071, 2.456, 13.6], [5.63, 1.643, 12.817], [6.401, 6.709, 12.306], [0.265, 6.257, 5.383], [1.03, 7.616, 7.456], [5.348, 8.243, 6.009], [2.071, 10.156, 6.926], [5.714, 8.797, 8.581], [7.937, 3.423, 7.0], [9.919, 2.852, 10.151], [8.584, 0.428, 7.251], [2.601, 1.441, 10.037], [3.069, 4.406, 9.454], [2.868, 6.499, 10.675], [6.418, 3.913, 6.824], [10.377, 4.962, 6.29], [2.784, 7.264, 5.399], [4.128, 7.437, 10.28], [0.526, 9.49, 11.849], [8.154, 4.939, 10.887], [6.323, 4.121, 12.564], [0.256, 6.779, 8.621], [4.019, 1.744, 12.868], [9.632, 7.308, 12.301], [2.973, 2.084, 6.703], [10.308, 7.578, 9.88], [0.846, 8.879, 5.056], [5.186, 8.772, 13.7], [8.918, 4.305, 6.046], [6.886, 2.612, 12.518], [3.554, 0.321, 24.879], [10.174, 7.318, 23.416], [6.04, 2.069, 23.116], [8.57, 5.592, 20.805], [6.037, 5.568, 23.123], [4.685, 3.736, 21.277], [5.663, 6.724, 17.322], [8.76, 2.424, 18.558], [7.537, 3.558, 20.879], [3.168, 1.551, 19.086], [0.788, 9.067, 23.124], [7.141, 5.412, 19.308], [0.786, 5.569, 23.129], [0.748, 7.379, 19.696], [6.306, 2.571, 18.069], [2.261, 2.07, 24.508], [2.753, 1.892, 20.966], [8.802, 3.818, 24.884], [8.763, 2.074, 22.92], [0.227, 7.638, 17.417], [2.148, 7.394, 21.16], [3.516, 2.076, 22.924], [7.6, 0.529, 20.459], [10.173, 3.819, 23.413], [0.698, 4.098, 19.458], [4.655, 5.378, 19.354], [5.938, 7.023, 19.391], [9.06, 1.961, 20.706], [6.038, 9.068, 23.12], [1.983, 9.11, 19.157], [9.967, 3.943, 21.217], [3.514, 9.067, 22.927], [3.552, 3.818, 24.882], [8.76, 5.568, 22.928], [2.26, 5.567, 24.512], [1.885, 0.422, 18.083], [3.124, 0.008, 16.692], [8.417, 9.315, 20.872], [2.259, 9.067, 24.511], [3.148, 9.289, 20.925], [8.802, 0.321, 24.874], [8.801, 7.318, 24.886], [7.508, 9.067, 24.508], [9.908, 5.698, 19.34], [10.176, 0.319, 23.407], [6.361, 3.817, 24.934], [3.511, 5.568, 22.926], [7.51, 2.07, 24.504], [3.551, 7.318, 24.881], [4.926, 0.319, 23.41], [6.363, 0.32, 24.934], [1.111, 3.817, 24.94], [3.279, 5.636, 20.792], [7.508, 5.567, 24.511], [9.946, 7.32, 21.302], [5.958, 3.793, 19.733], [1.113, 0.32, 24.934], [1.111, 7.321, 24.944], [6.36, 7.319, 24.936], [7.907, 2.208, 16.15], [1.892, 0.204, 21.376], [4.466, 0.291, 21.274], [4.923, 3.818, 23.408], [8.762, 9.065, 22.926], [9.867, 0.195, 21.364], [1.935, 5.799, 19.234], [0.788, 2.07, 23.12], [4.923, 7.316, 23.41], [0.894, 1.859, 16.962], [3.879, 9.573, 15.112], [7.426, 7.446, 20.763], [0.554, 2.081, 19.778], [4.68, 7.43, 20.979], [2.096, 3.604, 13.776], [5.616, 6.48, 14.855], [0.816, 3.179, 16.284], [0.833, 4.326, 17.266], [1.7, 6.8, 15.459], [9.502, 8.772, 19.157], [1.822, 5.079, 13.739], [2.15, 3.904, 20.869], [6.992, 9.514, 17.33], [7.588, 0.406, 17.749], [6.022, 9.613, 16.22], [4.718, 6.51, 16.152], [1.054, 0.161, 13.571], [10.467, 10.137, 17.292], [10.067, 3.288, 15.345], [10.198, 6.965, 14.855], [2.061, 8.896, 14.54], [7.642, 1.976, 17.651], [9.811, 8.842, 17.624], [3.79, 7.774, 16.081], [1.217, 2.573, 13.1], [3.705, 5.405, 16.148], [2.087, 3.227, 15.349], [3.362, 0.672, 13.86], [3.581, 3.264, 13.351]]}, "structure_after_r2SCAN": {"cell_angstrom": [10.5, 10.5, 30.0], "elements": "Si Si O O Si O O Si O Si Si Si O O O O Si Si O O O O Si O O O O O Si O Si O O O O O Si O Si O Si O O O O O O O O O Si O Si Si Si Si O Si O O O O O Si Si O O O O O O Si O Hf O Hf O O O O O O O O O Hf O Hf Hf O O O O O O Hf Hf O Hf Hf O O O O O O Hf Hf O Hf Hf Hf O O Hf O Hf O O Hf O Hf O O Hf Hf O Hf O O O O O O Hf O O O O Hf O Hf O O O P O P O Dy O O O P O O P Dy O O O O P P O O O O O O", "tags": "01100001000110100010110101011010010101101011100000010111000111101101010122212111112121121221121211112112222111212221222222221211222111221122111111111111111111111111111111", "positions_angstrom": [[4.136, 7.156, 6.256], [8.881, 1.318, 14.785], [7.513, 2.19, 10.892], [8.192, 3.64, 8.574], [0.783, 10.255, 5.908], [3.46, 0.611, 8.94], [5.888, 6.121, 8.474], [6.363, 7.201, 13.746], [10.328, 5.417, 7.852], [1.398, 2.364, 6.401], [1.23, 7.497, 5.827], [9.183, 6.647, 13.72], [9.555, -0.063, 14.492], [1.045, 3.868, 5.977], [2.488, 2.891, 9.826], [9.166, 0.664, 8.773], [3.33, 0.616, 7.332], [4.938, 7.411, 8.871], [7.906, 7.598, 14.079], [4.761, 0.127, 6.793], [6.952, 7.933, 18.58], [8.544, 5.159, 13.452], [5.347, 4.935, 7.452], [3.337, 0.911, 11.492], [4.253, 4.158, 8.361], [8.673, 7.78, 16.788], [7.31, 9.97, 7.009], [2.074, 5.702, 9.358], [0.399, 7.852, 11.534], [4.71, 5.647, 6.136], [8.421, 3.331, 10.155], [0.608, 2.029, 7.782], [0.932, 1.259, 5.272], [1.082, 0.747, 9.999], [3.703, 7.352, 7.814], [1.848, 7.045, 11.623], [5.804, 9.42, 7.077], [3.701, 4.967, 10.919], [7.388, 5.026, 12.328], [8.168, 1.87, 6.627], [10.447, 1.565, 9.21], [9.794, 10.191, 6.504], [8.093, 1.902, 13.501], [5.653, 1.267, 12.647], [6.477, 6.361, 12.316], [0.265, 6.257, 5.383], [1.03, 7.616, 7.456], [5.348, 8.243, 6.009], [2.071, 10.156, 6.926], [5.714, 8.797, 8.581], [7.937, 3.423, 7.0], [9.963, 2.799, 10.133], [8.584, 0.428, 7.251], [2.602, 1.278, 10.136], [3.138, 4.306, 9.535], [2.951, 6.403, 10.702], [6.418, 3.913, 6.824], [10.377, 4.962, 6.29], [2.784, 7.264, 5.399], [4.145, 7.415, 10.279], [0.63, 9.336, 11.959], [8.145, 4.734, 10.892], [6.445, 3.755, 12.644], [0.256, 6.779, 8.621], [4.059, 1.267, 12.91], [9.704, 7.083, 12.226], [2.973, 2.084, 6.703], [10.425, 7.583, 9.896], [0.846, 8.879, 5.056], [5.287, 8.357, 13.691], [8.918, 4.305, 6.046], [6.928, 2.23, 12.44], [3.991, -0.696, 24.728], [10.611, 6.301, 23.265], [6.477, 1.052, 22.965], [8.977, 4.596, 20.653], [6.475, 4.551, 22.972], [5.219, 2.428, 21.053], [5.656, 5.897, 17.306], [8.521, 1.714, 18.462], [7.953, 2.707, 20.856], [3.138, 1.132, 18.769], [1.226, 8.05, 22.972], [7.586, 4.485, 19.081], [1.224, 4.552, 22.978], [1.122, 6.344, 19.501], [6.168, 1.378, 17.971], [2.698, 1.052, 24.357], [3.749, 0.972, 20.711], [9.24, 2.8, 24.733], [9.201, 1.057, 22.769], [0.58, 6.688, 17.219], [2.516, 6.414, 20.981], [3.954, 1.059, 22.773], [7.951, -0.511, 20.35], [10.611, 2.802, 23.262], [1.141, 2.962, 19.431], [5.128, 4.332, 19.372], [6.316, 6.044, 19.308], [9.345, 0.94, 20.555], [6.476, 8.051, 22.969], [2.243, 8.198, 19.052], [10.412, 2.853, 21.092], [3.952, 8.05, 22.776], [3.989, 2.801, 24.731], [9.198, 4.551, 22.776], [2.697, 4.55, 24.361], [1.959, -0.362, 18.139], [3.37, -0.808, 16.881], [8.828, 8.284, 20.745], [2.697, 8.05, 24.36], [3.445, 8.321, 20.787], [9.24, -0.696, 24.723], [9.238, 6.301, 24.735], [7.946, 8.05, 24.357], [10.373, 4.633, 19.26], [10.614, -0.698, 23.256], [6.799, 2.8, 24.782], [3.948, 4.551, 22.775], [7.948, 1.052, 24.353], [3.988, 6.301, 24.73], [5.364, -0.698, 23.258], [6.801, -0.697, 24.782], [1.548, 2.8, 24.788], [3.625, 4.666, 20.648], [7.946, 4.55, 24.36], [10.357, 6.36, 21.137], [6.494, 2.809, 19.538], [1.551, -0.698, 24.783], [1.548, 6.304, 24.792], [6.798, 6.302, 24.785], [7.751, 1.35, 16.011], [2.429, -0.512, 20.95], [4.946, -0.744, 20.997], [5.36, 2.801, 23.257], [9.2, 8.048, 22.774], [10.276, -0.808, 21.19], [2.349, 4.759, 19.081], [1.226, 1.053, 22.969], [5.361, 6.299, 23.259], [1.292, 0.804, 16.191], [4.026, 9.039, 15.17], [7.816, 6.421, 20.68], [0.454, 1.017, 19.237], [5.045, 6.443, 20.867], [2.084, 3.154, 13.656], [5.891, 6.04, 14.844], [0.87, 2.253, 16.114], [0.844, 3.031, 17.372], [1.916, 6.239, 15.176], [9.861, 7.745, 18.991], [1.834, 4.61, 13.391], [2.628, 2.847, 20.824], [7.327, 8.557, 17.251], [7.933, -0.526, 17.597], [6.29, 8.683, 16.21], [4.853, 5.898, 16.021], [1.118, -0.285, 13.888], [10.746, 9.19, 17.128], [10.011, 2.411, 15.351], [10.393, 6.67, 14.706], [2.237, 8.376, 14.515], [7.576, 1.017, 17.51], [10.134, 7.87, 17.466], [3.932, 7.158, 16.013], [1.233, 2.031, 13.094], [3.865, 4.794, 15.73], [1.943, 3.042, 15.25], [3.527, 0.237, 14.011], [3.585, 2.797, 13.324]]}, "notes_on_the_results": {"known_limit": "Where our DFT code holds a lanthanide's 4f shell in the core, it uses pslibrary's PAW files with an added f projector. That projector was set by agreement with VASP, so a repeat in VASP isn't wholly independent. "}, "run_times": ["melt and quench of 2 cells with the learned potential PET-MAD, 64 runs (170 atoms): 3,767 to 6,128 s each on 4 vCPUs (AMD EPYC).", "r²SCAN relaxation in our DFT code, 128 runs (170 atoms): 126 to 942 s each on 16 vCPUs (AMD EPYC, Intel Xeon).", "HSE06 single point in our DFT code, 4 runs (170 atoms): 458 to 932 s each on 16 vCPUs (AMD EPYC, Intel Xeon)."]}